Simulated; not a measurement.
{"formula": "K4Pu3SbS8", "space_group": "R-3m", "property": "Mössbauer parameters", "of": {"nucleus": "121Sb"}, "method": {"name": "r²SCAN+rVV10", "program": "dft", "known_error": "In our tests its isomer shifts missed 16 measured ones by 0.5 mm/s on average, and its quadrupole couplings missed 83 measured ones of various elements, three of them Sb's, by 10% in the median."}, "notes": ["The parameters are for atoms at rest. Velocities are for the γ ray of 37.13 keV. The coupling is eQVzz, for the ground level's tabulated quadrupole moment Q of −543 mb (Stone, IAEA, INDC(NDS)-0833, 2021).", "The hyperfine field rests on the calculated magnetic order, leaves out its orbital and dipolar parts, and isn't given as a value. At Sb in Pd₂MnSb it was 15% too large (Phys. Rev. C 13, OSTI 7362589).", "The isomer shift is against InSb, from the density at the nucleus by a straight line that is fitted to the measured shifts of 16 sites. In our tests that line put InSb itself at +0.47 mm/s, and not at zero. How well it ranks similar crystals hasn't been tested.", "Spin–orbit coupling is left out, which can move the gradients at and beside Pu and Sb. In our tests it moved some heavy elements' by next to nothing, and Bi's in Bi₂Se₃ by over half.", "The gradients are those of the magnetic state, whose order, uneven filling of the orbitals or slight distortion can give a site a gradient or an asymmetry that the structure's symmetry forbids.", "The remaining notes are on the crystal's structure and ground state.", "A partly filled 5f shell has several states in r²SCAN, and a calculation can end in one that is up to 0.1 eV per atom above the lowest, with another gap and another ranking of the magnetic orders.", "r²SCAN puts the filled 5f levels of plutonium too high and the empty ones too low, so the real gap may be much wider than r²SCAN's.", "With spin–orbit coupling a gap in r²SCAN+rVV10 is usually too narrow, so it needn't be nearer the real one than the gap without.", "r²SCAN+rVV10 can choose the wrong magnetic order, or give one to a crystal that really has none."], "caution": "The crystal's structure or ground state is in some doubt; see the notes after the results.", "values": {"sites": {"Sb": {"isomer_shift_mm_per_s": -8.78, "quadrupole_coupling_mm_per_s": 1.74, "Vzz_1e21_V_per_m2": -3.97, "asymmetry": 0, "Vzz_axis": "along c", "contact_hyperfine_field_T": null}}}, "structure": {"cell": {"a": 8.238, "c": 21.654}, "sites": [["K", "3a", 0, 0, 0], ["K", "9e", 0.5, 0, 0], ["Pu", "9d", 0.5, 0, 0.5], ["Sb", "3b", 0, 0, 0.5], ["S", "6c", 0, 0, 0.2358], ["S", "18h", 0.1678, 0.8322, 0.0982]], "relaxed_in": "r²SCAN+rVV10", "starting_structure": "a calculated one from the Alexandria database"}, "ground_state": {"method": "r²SCAN+rVV10", "program": "dft", "energy_above_hull_meV_per_atom": 6, "magnetic_order": "ferromagnetic", "kind_of_order_is_decided_in_this_method": false}, "notes_on_the_results": {"notes": ["At Sb the calculation gives a contact hyperfine field of −17.4 T, counted as positive along the crystal's net spin moment.", "By Löwdin's projections, Sb's valence shell holds 1.94 s and 2.18 p electrons, of which the p orbital along the axis of Vzz holds 0.77 electrons, and the two across it 0.70 each on average. These counts move charge from anions to cations, so they compare only between sites with like neighbours, and to about 0.03 electron. In our tests an imbalance of under 0.2 electron followed the gradient poorly. In a few test crystals an s electron was worth about −19 mm/s of shift, and a p electron +1.", "The remaining notes are on the crystal's structure and ground state.", "The ground state's moments on plutonium are the spins alone, without the orbital moments that spin–orbit coupling brings. The real moments on plutonium, and their order, may be quite different, or they may vanish.", "The magnetic order is undecided, since the lowest states are too close to rank with confidence."]}, "run_times": {"this_property": ["r²SCAN+rVV10 single point with electric field gradients (16 atoms, 98 k-points, spin-polarised): 48 s on 16 vCPUs (Intel Xeon).", "r²SCAN+rVV10 single point (16 atoms, 98 k-points, spin-polarised): 57 s on 16 vCPUs (Intel Xeon).", "Together these used 28 vCPU-minutes."]}}